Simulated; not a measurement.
{"formula": "Mg(VO)2(PO4)2", "space_group": "P2_1/c", "property": "Bader charges", "method": {"name": "r²SCAN+U (U = 1 eV on V), with Bader's analysis of the density", "program": "our DFT code", "known_error": "In our tests on over 100 crystals, our DFT code's and VASP's mean charges of an element differed by 0.01 e in the median, and by about 0.3 e at most, in perchlorates, where our DFT code's match a calculation with all the electrons."}, "notes": ["Sites are numbered by element in the order of the structure's list, and are given only where an element's atoms differ by 0.05 e or more.", "A Bader charge is not an oxidation state: in a salt it's usually smaller, and in an alloy it also counts how the atoms share the space.", "Our own script averages the atoms' charges, and gives any maximum of the density on a bond between two like atoms of a non-metal or metalloid to those atoms.", "The remaining notes are on the crystal's structure and ground state.", "r²SCAN+U can choose the wrong magnetic order, or give one to a crystal that really has none.", "A U can give moments to a compound with one d electron that really has none, as it does the metal SrVO₃, and VO₂, whose ions really pair."], "structure": {"cell": {"a": 6.326, "b": 7.325, "c": 7.367, "beta": 90.28}, "sites": [["Mg", "2a", 0, 0, 0], ["V", "4e", 0.2588, 0.2197, 0.6702], ["P", "4e", 0.2503, 0.6211, 0.8741], ["O", "4e", 0.0582, 0.7489, 0.382], ["O", "4e", 0.2208, 0.0051, 0.2073], ["O", "4e", 0.2318, 0.1621, 0.8857], ["O", "4e", 0.2621, 0.508, 0.0471], ["O", "4e", 0.4438, 0.744, 0.8542]], "relaxed_in": "r²SCAN+U (U = 1 eV on V)", "starting_structure": "a guess, made by putting other elements into another crystal's structure, and relaxing or resizing it with learned potentials"}, "values": {"mean_charges_e": {"Mg": 1.78, "V": 2.24, "P": 3.9, "O": -1.41}, "charges_of_unlike_sites_e": {"O1": -1.54, "O2": -1.54, "O3": -1.04, "O4": -1.47, "O5": -1.44}, "mean_basin_volumes_Å3": {"Mg": 4.7, "V": 7.2, "P": 2.7, "O": 14.6}}, "ground_state": {"method": "r²SCAN+U", "program": "our DFT code", "energy_above_hull_meV_per_atom": 0, "magnetic_order": "antiferromagnetic"}, "run_times": {"this_property": ["Our DFT code, r²SCAN+U single point with Bader charges (30 atoms, 108 k-points, spin-polarised): 83 s on 16 vCPUs (AMD EPYC)."]}}